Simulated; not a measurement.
{"formula": "MgZnTeSe", "space_group": "R3m", "property": "pair of antisites", "of": {"defect": "Mg and Zn on each other's sites", "charge": 0}, "method": {"name": "r²SCAN+rVV10 supercell, relaxed in a fixed cell", "program": "dft", "known_error": "It wasn't checked against measurement; in our tests larger cells changed it by up to 0.52 eV, and may change it by more where the two atoms aren't neighbours or leave their sites."}, "notes": ["Two nearby atoms of unlike elements, from among Mg, Te and Zn, were exchanged in a supercell of 64 atoms that repeats every 12.0 Å, and all atoms were relaxed in the fixed cell.", "Only the neutral defect was calculated, though in a crystal with a gap a charged one may cost less.", "The values leave out spin–orbit coupling.", "The remaining notes are on the crystal's structure and ground state.", "The gap in r²SCAN+rVV10 is typically 20 to 30% too narrow, by our tests.", "With spin–orbit coupling a gap in r²SCAN+rVV10 is usually too narrow, so it needn't be nearer the real one than the gap without."], "structure": {"cell": {"a": 4.263, "c": 20.817}, "sites": [["Mg", "3a", 0, 0, 0], ["Zn", "3a", 0, 0, 0.4881], ["Te", "3a", 0, 0, 0.8654], ["Se", "3a", 0, 0, 0.37]], "relaxed_in": "r²SCAN+rVV10", "starting_structure": "a calculated one, made by putting other elements into a structure from the Materials Project or the Crystallography Open Database and relaxing it with the learned potential PET-OMat"}, "values": {"energy_to_exchange_two_nearby_atoms_eV": 0.35}, "ground_state": {"method": "r²SCAN+rVV10", "program": "dft", "energy_above_hull_meV_per_atom": 38, "magnetic_order": "none"}, "notes_on_the_results": {"notes": ["The cheapest pair that stays exchanged is Mg–Zn (4.46 Å), whose exchange takes 0.35 eV.", "The mean distance to the atoms that were nearest to each site goes from 2.63 to 2.53 Å with Zn on Mg's site (1 Te and 3 Se, which end at 2.48 to 2.66 Å) and from 2.58 to 2.69 Å with Mg on Zn's site (3 Te and 1 Se, which end at 2.54 to 2.75 Å).", "The crystal's gap in r²SCAN+rVV10 is 2.17 eV, and the swap leaves no level deep in it, and no free electrons or holes.", "A learned potential (PET-OMat) gave DFT its first guesses, and found no other low minimum by pushing the atoms around this pair, leaving aside any in which it goes back. Also relaxed: Mg–Zn (4.05 Å), at the same energy; Te–Zn (5.01 Å), 6.73 eV higher. Te–Zn (2.63 Å) doesn't count, since on relaxing one of the two atoms goes back to its own site. A further pair was relaxed only with that potential, which puts Mg–Te (2.80 Å) higher, though it can misrank them."]}, "run_times": {"this_property": ["The learned potential PET-OMat, relaxations of a supercell with an antisite pair, 2 runs (64 atoms): 31 s (1 defect position) and 41 s (4 defect positions) on 16 vCPUs (AMD EPYC).", "r²SCAN+rVV10 relaxation in a fixed cell, 6 runs (64 atoms, 4 k-points): from 29 s (4 steps) to 1.7 min (19 steps) on 16 vCPUs, summing to 5.1 min.", "r²SCAN+rVV10 single point, 11 runs (64 atoms): from 27 s (4 k-points, spin-polarised) to 2.6 min (3×3×3 k-mesh) on 16 vCPUs (Intel Xeon), summing to 12 min.", "r²SCAN+rVV10 single point (4 atoms, 432 k-points): 12 s on 4 vCPUs (Intel Xeon Platinum 8488C).", "Together these used 4.8 vCPU-hours.", "Its runs, timed or not, include those on the perfect crystal."]}}